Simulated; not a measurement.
{"formula": "Fe3Ni", "space_group": "Immm", "property": "optical response and colour of a metal", "method": {"name": "r²SCAN", "program": "dft", "known_error": "In our tests on 21 metals, its reflectance near 633 nm missed the measured one by 4 percentage points in the median, but by 19 to 28 in copper, TiN and AuAl₂, and in an earlier test by 38 in VN."}, "notes": ["The spectrum is that of independent particles, without local fields or spin–orbit coupling. The free electrons' damping isn't calculated, but taken as 0.1 eV. The transitions between bands are smeared by 0.1 eV, and their lifetimes, which would smooth peaks and dips, are left out.", "A reflectance is a flat surface's at normal incidence, and the colour is that of its mirror reflection in daylight. They and ε are means over polarisations. The film is free-standing and has that mean ε, and the sunlight is AM1.5G. The sphere is far smaller than the wavelength, and a value for a range is a mean over photon energy.", "These are the figures of the magnetic order that is given, and can change much with that order. The plasma energy and colour can be far off if the moments are false.", "The lowest plasmon is taken as the first energy at which ε₁ rises through zero with an ε₂ under 2, or under 5 if that zero is sharp. The strongest peak of energy loss can lie far higher. Over 8 eV ε₁ often grazes zero, so the plasmon can be many eV wide, and another zero could have counted. Its energy hasn't been tested against measurement.", "The remaining notes are on the crystal's structure and ground state.", "r²SCAN puts the magnetic metals Cr, Fe and Co too low in energy beside many of their compounds, so one that has been made can seem unstable, most of all where that element is among its competing phases.", "r²SCAN can give a metal moments that are too large, or that the real one lacks, and can choose the wrong order."], "structure": {"cell": {"a": 2.894, "b": 3.997, "c": 8.012}, "sites": [["Fe", "2a", 0, 0, 0], ["Fe", "4j", 0.5, 0, 0.2491], ["Ni", "2c", 0.5, 0.5, 0]], "relaxed_in": "r²SCAN", "starting_structure": "a calculated one from the Alexandria database"}, "values": {"unscreened_plasma_energy_of_free_electrons_eV": 6.9, "least_unscreened_plasma_energy_over_polarisations_eV": 6.68, "polarisation_of_plasmon_and_onset": "none, as they are those of the mean ε", "lowest_plasmon_eV": 8.74, "interband_onset_eV": null, "reflectance_percent": {"450 nm": 51, "550 nm": 53, "633 nm": 58, "650 nm": 60}, "permittivity_at_633_nm": {"ε1": -5.3, "ε2": 16}, "interband_ε2": {"0.5 eV": 44, "0.75 eV": 26, "1 eV": 22, "1.25 eV": 20, "1.5 eV": 19, "2 eV": 15, "3 eV": 14, "5 eV": 5.7}, "plasmonic_quality_−ε1/ε2_at_633_nm": 0.32, "colour_CIELAB": {"L*": 78, "a*": 3, "b*": 2, "C*": 3}, "sunlight_absorbed_by_an_opaque_piece_percent": 34, "daylight_through_a_10_nm_film_percent": 27, "width_of_hyperbolic_range_eV": 0.0, "absorption_of_a_small_sphere_in_water_um2_per_um3": {"400 to 700 nm": 17, "700 to 1350 nm": 5.0}, "mean_interband_ε2_from_800_to_2500_nm": 24}, "ground_state": {"method": "r²SCAN", "program": "dft", "energy_above_hull_meV_per_atom": 30, "magnetic_order": "ferromagnetic"}, "notes_on_the_results": {"notes": ["The free electrons' plasma energy is 6.90 eV (7.2 along a, 6.8 along b and 6.7 along c). The mean ε₁ first rises through zero at 7.03 eV, but with an ε₂ of 2.7 that is too damped to count as a plasmon. With such a loss a zero counts only if its width is under a fifth of its energy, and this one's width is 1.48 eV. The lowest zero that is sharp, or has little loss, is the plasmon at 8.74 eV. By axis, the lowest plasmons are: 7.03 eV (a zero at 2.36 eV is too damped) along a, 7.04 eV along b and none under 8 eV (a zero at 3.29 eV is too damped) along c.", "Up to 8 eV, the mean ε₂ of the transitions between bands has a local peak of 5.5 at 7.5 eV. It is already over 1 at 0.3 eV, the lowest energy that is looked at, so no onset is given. A clear window, in which it stays under 1 just above the plasmon, is looked for only where the plasmon lies under 5 eV.", "At 633 nm, depending on the polarisation, it reflects 59% along a, 59% along b and 57% along c, a contrast of 3 points by the unrounded values.", "The absorption of a small sphere of it in water has no strong, clear peak between 0.5 and 5 eV, but rises to 91 μm² per μm³ by 5 eV. The sphere's plasmon needs ε₁ near −3.5 and a small ε₂.", "From 2.36 eV to 2.46 eV, ε₁ is negative for one polarisation and positive for another, and that is the widest of several such stretches. But to count as hyperbolic it has to be larger in size than ε₂ in both, and no such range is 0.05 eV wide. Within that stretch it comes nearest at 2.40 eV, where ε is 0.30 + 14i along a, −2.7 + 19i along b and −1.2 + 17i along c."]}, "run_times": {"this_property": ["r²SCAN single point with independent-particle optics (4 atoms, 5,184 k-points, 2,592-point k-mesh for the optics, 75 bands, k·p interpolation between the k-points, spin-polarised): 2.0 min on 16 vCPUs (Intel Xeon)."]}}